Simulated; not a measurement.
{"formula": "SrZn3As3", "space_group": "P6_3/m", "property": "plasma frequency and Fermi velocity", "method": {"name": "r²SCAN+rVV10", "program": "The DFT code and BoltzTraP2 26.3.1", "known_error": "In our tests on 28 metals, its plasma frequencies missed the measured ones by 13% in the median and were mostly too high, most of all in the magnets Fe and FeSn, at 1.7 and 2.6 times the measured."}, "notes": ["BoltzTraP2 interpolated the bands from 544 irreducible k-points. The sums over the Fermi surface are at 300 K, without spin–orbit coupling. The plasma frequency is Drude's, unscreened. All electrons are taken to have one mean free path λ, which isn't calculated. Correlations that make electrons heavier are left out."], "structure": {"cell": {"a": 9.73, "c": 4.182}, "sites": [["Sr", "2c", "1/3", "2/3", 0.25], ["Zn", "6h", 0.3915, 0.055, 0.25], ["As", "6h", 0.4079, 0.3149, 0.25]], "relaxed_in": "r²SCAN+rVV10", "starting_structure": "a calculated one from the Alexandria database"}, "values": {"plasma_frequency_eV": 2.23, "rms_fermi_velocity_1e5_m_per_s": 3.54, "resistivity_times_mean_free_path_1e-16_ohm_m2": 36.0, "lowest_plasma_frequency_eV": 2.01, "highest_plasma_frequency_eV": 2.63, "resistivity_times_mean_free_path_along_best_axis_1e-16_ohm_m2": 25.2, "resistivity_times_mean_free_path_along_worst_axis_1e-16_ohm_m2": 45.7}, "ground_state": {"method": "r²SCAN+rVV10", "program": "dft", "energy_above_hull_meV_per_atom": 140, "magnetic_order": "none"}, "notes_on_the_results": {"notes": ["The plasma frequency is 2.01 eV in the ab plane and 2.63 along c, with a root mean square of 2.23. On their own k-mesh, these sums have 0.37 states per eV and atom at the Fermi level.", "The resistivity times λ is 45.7 × 10⁻¹⁶ Ω m² in the ab plane and 25.2 along c, with a harmonic mean of 36.0."]}, "run_times": {"this_property": ["r²SCAN+rVV10 single point with band energies, 7 runs (14 atoms, 160 k-points): from 11 s (bands at 30 k-points) to 48 s (bands at 544 k-points) on 16 vCPUs, summing to 3.3 min.", "BoltzTraP2, band interpolation and Boltzmann transport, 4 runs (14 atoms, 6 bands): from 3 s (30 irreducible k-points) to 4 s (544 irreducible k-points) on 4 vCPUs (AMD EPYC), summing to 13 s.", "Together these used 53 vCPU-minutes."]}}